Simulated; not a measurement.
{"formula": "La2GeI2", "space_group": "R-3m", "property": "point defect", "of": {"defect": "Te on I's site"}, "method": {"name": "HSE06 supercell at one k-point, with the atoms held where r²SCAN+rVV10 left them after a search in PBEsol, and corrected for its size", "program": "VASP 6.6.1, with our DFT code for the band gap and the permittivities, and pydefect 0.10.1 for the correction"}, "notes": ["Charges from +1 to −1 were calculated, in a supercell of 50 atoms whose images lie 11.8 Å apart. There, at one mean-value k-point, away from Γ, VASP relaxed eight defect structures with PBEsol, and then, with r²SCAN+rVV10, the best at each charge that the defect held. A relaxation stops, often at its first step in the second functional, once it is predicted to gain under 4 meV more in the first or 8 meV in the second, and that gain is counted. One that runs out of steps may have up to 50 meV left. The size correction (after Kumagai and Oba) uses a static permittivity of 7 to 35 by axis.", "Only the nearest neighbours are listed, so longer bonds may be left out.", "A shallow level's depth isn't the hybrid's own, since the model takes its mass and permittivity from the study in r²SCAN."], "caution": "Some of these results are doubtful; see the notes after them.", "structure": {"cell": {"a": 4.47, "c": 32.493}, "sites": [["La", "6c", 0, 0, 0.3851], ["Ge", "3a", 0, 0, 0], ["I", "6c", 0, 0, 0.2183]], "relaxed_in": "r²SCAN+rVV10", "starting_structure": "a measured one from the Crystallography Open Database"}, "values": {"host_band_gap_eV": 0.7, "stable_charges": [0, -1], "transition_levels": [{"charges": "0/-1", "above_valence_band_eV": 0.05, "below_conduction_band_eV": 0.65, "kind": "shallow acceptor"}]}, "ground_state": {"method": "r²SCAN+rVV10", "program": "our DFT code", "energy_above_hull_meV_per_atom": 0, "magnetic_order": "none"}, "notes_on_the_results": {"notes": ["VASP then ran HSE06 on two of the defect's structures and on the perfect cell, with the atoms held. Those are the states that were stable in r²SCAN or might become so, and the hybrid hasn't tested any other charge. The valence-band top is the perfect cell's highest level, moved by r²SCAN's step from its k-point to the true top, and the gap of 0.7 eV is HSE06's by our DFT code. These values leave out spin–orbit coupling, which narrows the ground state's gap by 0.08 eV.", "As the Fermi level rises through the gap, the defect's charge goes from 0 to −1. (0/−1) is shallow: no deeper state of its hole was found, and a hydrogen-like model with a calculated band mass of 1.5 free-electron masses binds it by roughly 0.05 eV. No positive state was found to be stable in the gap.", "Counting from the valence-band top, the study from r²SCAN+rVV10's energies, in the same gap, has (0/−1) shallow, about 0.05 eV from the valence-band top by a hydrogen-like model.", "At a charge of −1, it has 3 La at 3.15 Å, where I had 3 La at 3.30 Å.", "In HSE06 some of the charge is in a band at a charge of 0, so that state is left out.", "Much of the conduction-band bottom lies on La, whose 4f levels r²SCAN+rVV10 misplaces, so the defect's levels are less sure than usual.", "These further numbers aren't settled. A state at a charge of 0 isn't counted, since some of the charge is in a band. If it is counted, then by HSE06's own states, at 0 and −1, (0/−1) lies 0.18 eV above the valence-band top. The energy of so spread a hole depends on the cell. At its one k-point, the perfect crystal's highest filled level lies 0.02 eV below the valence-band top, and the hole gains up to 0.07 eV by exchange with itself.", "The remaining notes are on the crystal's structure and ground state.", "At its size, the gap in r²SCAN+rVV10 is typically 20 to 40% too narrow, by our tests, and can be under half the real one."], "on_the_method": {"known_error": "Only two deep acceptors' levels were checked, which were 0.06 and 0.13 eV deeper than measured."}}, "run_times": {"this_property": ["Our DFT code, r²SCAN single point, 2 runs (5 atoms): 6 s (50 k-points) and 8 s (338 k-points) on 4 vCPUs (AMD EPYC).", "Our DFT code, r²SCAN single point with band energies, 2 runs (5 atoms, 121 k-points): 9 s (bands at 95 k-points) and 9 s (bands at 34 k-points) on 4 vCPUs (AMD EPYC).", "Our DFT code, HSE06 single point with band energies (5 atoms, 100 k-points, bands at 3 k-points): 80 s on 16 vCPUs (Intel Xeon).", "Our DFT code, r²SCAN single point with band energies (5 atoms, 98 k-points, bands at 4 k-points): 9 s on 4 vCPUs (Intel Xeon).", "Our DFT code, r²SCAN DFPT Γ-point phonons, permittivity and Born charges with their ground state (5 atoms, 338 k-points, further k-points of its own for the field's response): 88 s on 16 vCPUs (Intel Xeon).", "pydefect, finite-size charge corrections, 8 runs: 2 to 3 s each on 4 vCPUs (AMD EPYC), summing to 18 s.", "Its runs, timed or not, include those on the perfect crystal, and the semilocal search for the defect's structures."]}}